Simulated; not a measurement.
{"formula": "Bi4B6O15", "space_group": "C2/c", "property": "electric field gradients and quadrupole couplings", "method": {"name": "r²SCAN", "program": "dft", "known_error": "In our tests on 74 crystals, 83 quadrupole couplings of various elements lay typically 10% from the measured ones, and within 25% four times in five, though small ones can be far off."}, "notes": ["The gradients are for atoms at rest. Vzz is the tensor's principal value of largest size. A coupling is the size of eQVzz/h, for the isotope's tabulated quadrupole moment Q (Stone, IAEA, INDC(NDS)-0833, 2021, and for Bi arXiv:2503.19488). A site's number counts its element's sites in the structure's order. The gradients are calculated with harder PAW data than usual, which can change the gradients at elements other than Bi by about a tenth.", "Spin–orbit coupling is left out, which can move the gradients at and beside Bi. In our tests it moved some heavy elements' by next to nothing, and Bi's in Bi₂Se₃ by over half.", "The remaining notes are on the crystal's structure and ground state.", "With spin–orbit coupling a gap in r²SCAN is usually too narrow, so it needn't be nearer the real one than the gap without."], "caution": "Some of these results are doubtful; see the notes after them.", "structure": {"cell": {"a": 11.828, "b": 4.531, "c": 19.432, "beta": 98.09}, "sites": [["Bi", "8f", 0.1293, 0.1889, 0.0934], ["Bi", "8f", 0.1461, 0.1996, 0.2999], ["B", "8f", 0.0665, 0.2771, 0.6965], ["B", "8f", 0.0989, 0.2943, 0.9117], ["B", "8f", 0.1694, 0.2065, 0.4723], ["O", "4e", 0, 0.847, 0.25], ["O", "8f", 0.0131, 0.1893, 0.6262], ["O", "8f", 0.0765, 0.4083, 0.1997], ["O", "8f", 0.0855, 0.4015, 0.4364], ["O", "8f", 0.1279, 0.0954, 0.9712], ["O", "8f", 0.1771, 0.1194, 0.7092], ["O", "8f", 0.1826, 0.2856, 0.8631], ["O", "8f", 0.2111, 0.274, 0.5485]], "relaxed_in": "r²SCAN", "starting_structure": "a calculated one from the Materials Project"}, "values": {"sites": {"Bi1": {"Vzz_1e21_V_per_m2": -21.4, "asymmetry": 0.42, "Vzz_axis": "towards a neighbouring O", "isotope": "209Bi", "quadrupole_coupling_size_MHz": 219, "highest_NQR_line_MHz": 35.9}, "Bi2": {"Vzz_1e21_V_per_m2": -25.9, "asymmetry": 0.14, "Vzz_axis": "at 21° to its shortest bond (to O)", "isotope": "209Bi", "quadrupole_coupling_size_MHz": 264, "highest_NQR_line_MHz": 43.9}, "B1": {"Vzz_1e21_V_per_m2": -0.5, "asymmetry": 0.91, "isotope": "11B", "quadrupole_coupling_size_MHz": 0.493, "highest_NQR_line_MHz": 0.278}, "B2": {"Vzz_1e21_V_per_m2": 0.34, "asymmetry": 0.7, "isotope": "11B", "quadrupole_coupling_size_MHz": 0.335, "highest_NQR_line_MHz": 0.18}, "B3": {"Vzz_1e21_V_per_m2": -0.66, "asymmetry": 0.92, "isotope": "11B", "quadrupole_coupling_size_MHz": 0.644, "highest_NQR_line_MHz": 0.365}, "O1": {"Vzz_1e21_V_per_m2": 7.97, "asymmetry": 0.59, "isotope": "17O", "quadrupole_coupling_size_MHz": 4.93, "highest_NQR_line_MHz": 1.4}, "O2": {"Vzz_1e21_V_per_m2": -8.59, "asymmetry": 0.71, "isotope": "17O", "quadrupole_coupling_size_MHz": 5.32, "highest_NQR_line_MHz": 1.47}, "O3": {"Vzz_1e21_V_per_m2": -4.72, "asymmetry": 0.82, "isotope": "17O", "quadrupole_coupling_size_MHz": 2.92, "highest_NQR_line_MHz": 0.796}, "O4": {"Vzz_1e21_V_per_m2": 9.05, "asymmetry": 0.55, "isotope": "17O", "quadrupole_coupling_size_MHz": 5.6, "highest_NQR_line_MHz": 1.59}, "O5": {"Vzz_1e21_V_per_m2": -8.62, "asymmetry": 0.94, "isotope": "17O", "quadrupole_coupling_size_MHz": 5.34, "highest_NQR_line_MHz": 1.42}, "O6": {"Vzz_1e21_V_per_m2": -5.25, "asymmetry": 0.74, "isotope": "17O", "quadrupole_coupling_size_MHz": 3.25, "highest_NQR_line_MHz": 0.898}, "O7": {"Vzz_1e21_V_per_m2": 5.01, "asymmetry": 0.39, "isotope": "17O", "quadrupole_coupling_size_MHz": 3.1, "highest_NQR_line_MHz": 0.904}, "O8": {"Vzz_1e21_V_per_m2": -5.79, "asymmetry": 0.41, "isotope": "17O", "quadrupole_coupling_size_MHz": 3.58, "highest_NQR_line_MHz": 1.04}}}, "ground_state": {"method": "r²SCAN", "program": "dft", "energy_above_hull_meV_per_atom": 1, "magnetic_order": "none"}, "notes_on_the_results": {"notes": ["By Löwdin's projections, Bi1's p orbital along the axis of Vzz holds 0.51 electrons, and the two across it 0.47 each on average; Bi2's p orbital along the axis of Vzz holds 0.54 electrons, and the two across it 0.49 each on average. These counts move charge from anions to cations, so they compare only between sites with like neighbours, and to about 0.03 electron. In our tests an imbalance of under 0.2 electron followed the gradient poorly.", "Where the asymmetry is near 1, Vzz's sign and axis say little.", "The remaining notes are on the crystal's structure and ground state.", "The ground state's band edges weren't searched for again with spin–orbit coupling, so its gap with that may be too wide.", "Without spin–orbit coupling, a wide gap in r²SCAN of an oxide of Bi is typically within about 10% of the measured edge of absorption."]}, "run_times": {"this_property": ["r²SCAN single point with electric field gradients (50 atoms, 80 k-points, 800 eV cutoff): 45 s on 16 vCPUs (AMD EPYC).", "r²SCAN single point (50 atoms, 80 k-points): 33 s on 16 vCPUs (AMD EPYC).", "Together these used 21 vCPU-minutes."]}}